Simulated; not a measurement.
{"formula": "Ca4SiN4", "space_group": "P-1", "property": "elastic stiffness", "method": {"name": "r²SCAN, from the stresses under strains of about 1% with the atoms relaxed, at 0 K", "program": "dft", "known_error": "In our tests of r²SCAN on semiconductors and insulators without moments, the bulk modulus was typically 6% from the measured one (167 crystals), and the shear modulus 4%, mostly too high (57)."}, "notes": ["The constants are the independent ones, in Voigt's notation, with x along a and y in the plane of a and b.", "The first three moduli are a polycrystal's, as Hill's means of Reuss's and Voigt's bounds, and they give the sound speeds and the Debye temperature. The hydrostatic bulk modulus is a single crystal's, in the limit of zero pressure. The minimum conductivity is Cahill's estimate of what vibrations alone would carry in the same solid fully disordered, at high temperature, and isn't the crystal's.", "An elastically stable crystal can still have unstable vibrations.", "The remaining notes are on the crystal's structure and ground state.", "The gap in r²SCAN is typically 20 to 30% too narrow, by our tests."], "caution": "Some of these results are doubtful; see the notes after them.", "structure": {"cell": {"a": 5.852, "b": 6.066, "c": 8.232, "alpha": 73.91, "beta": 82.59, "gamma": 68.07}, "sites": [["Ca", "2i", 0.2181, 0.4426, 0.3502], ["Ca", "2i", 0.2301, 0.9552, 0.1208], ["Ca", "2i", 0.2706, 0.7888, 0.5423], ["Ca", "2i", 0.2738, 0.4941, 0.9393], ["Si", "2i", 0.2627, 0.1552, 0.7448], ["N", "2i", 0.0312, 0.2851, 0.893], ["N", "2i", 0.08, 0.1835, 0.5802], ["N", "2i", 0.447, 0.3426, 0.6844], ["N", "2i", 0.4513, 0.8418, 0.8366]], "relaxed_in": "r²SCAN", "starting_structure": "a calculated one from the Open Quantum Materials Database"}, "values": {"bulk_modulus_GPa": 100, "shear_modulus_GPa": 44.5, "young_modulus_GPa": 116, "poisson_ratio": 0.31, "elastically_stable": true, "elastic_constants_GPa": {"C11": 159, "C12": 61.3, "C13": 70.5, "C22": 202, "C23": 71.5, "C33": 146, "C44": 61.4, "C55": 52.7, "C66": 55.2, "C14": -8.2, "C15": 22.4, "C16": -27.9, "C24": 16.4, "C25": 19.0, "C26": 12.4, "C34": -18.6, "C35": -23.3, "C36": 5.7, "C45": -9.5, "C46": 5.6, "C56": 0.0}, "density_g_per_cm3": 3.12, "hydrostatic_bulk_modulus_GPa": 99.1, "bulk_modulus_bounds_GPa": [99.1, 102], "shear_modulus_bounds_GPa": [34.8, 54.2], "universal_anisotropy_index": 2.8, "bulk_over_shear_modulus": 2.26, "young_moduli_along_x_y_z_GPa": [81.4, 128, 60.5], "linear_compressibilities_along_x_y_z_per_TPa": [4.12, 2.38, 3.6], "longitudinal_sound_speed_km_per_s": 7.15, "transverse_sound_speed_km_per_s": 3.78, "mean_sound_speed_km_per_s": 4.22, "debye_temperature_K": 516, "minimum_lattice_thermal_conductivity_W_per_m_K": 1.4}, "ground_state": {"method": "r²SCAN", "program": "dft", "energy_above_hull_meV_per_atom": 20, "magnetic_order": "none"}, "notes_on_the_results": {"notes": ["The crystal is so anisotropic that its polycrystal's shear modulus, and what follows from that, is only a rough guide.", "The remaining notes are on the crystal's structure and ground state.", "The crystal lies 20 meV per atom above another structure of this formula, a measured one (COD 4334785) in space group P2_1/c."]}, "run_times": {"this_property": ["r²SCAN relaxation in a fixed cell for the elastic constants, 13 runs (18 atoms, 75 k-points): from 7 s (3 steps) to 20 s (4 steps) on 16 vCPUs, summing to 3.0 min."]}}